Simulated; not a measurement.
{"formula": "LiGdNiPb", "space_group": "F-43m", "property": "refractive index and optical absorption", "method": {"name": "r²SCAN by independent particles, moved to HSE06's gap, without excitons, local fields, phonons or spin–orbit coupling", "program": "dft", "known_error": "We have no test on magnets, and in our tests on 54 other crystals with direct gaps over 1.2 eV, it missed the refractive index measured below the gap by 3% on average."}, "notes": ["In a magnet one shift for all transitions is crude, and those within an ion's own shell, which colour many such crystals, are missing. Its magnetic order, with its orbitals, has less symmetry than the given structure, and so adds to any difference between polarisations. Domains, or warmth, would average that part out. With Pb, spin–orbit coupling could lower the edge by anything from almost nothing to about 1.2 eV, and no value from this spectrum is corrected for that. If p, d or f levels of Pb form a band edge, spin–orbit coupling mixes them, which can brighten a weak or forbidden transition, though not one that parity forbids. r²SCAN misplaces the f levels of Gd, so the transitions from or to them are unreliable.", "Spin–orbit coupling, which is left out, may change the gap and this spectrum.", "The onsets share the error of HSE06's gap. In our tests on eight compounds of Cr, Fe, Co or Ni without moments, HSE06's gap was always wider than the measured one, by 0.5 to 2.3 eV, about as much as it lay above plain r²SCAN's.", "The remaining notes are on the crystal's structure and ground state.", "Without spin–orbit coupling, the gap in r²SCAN of a compound of Pb, Bi or Po can be far wider than the real one, as it is in PbTe and Bi₂Te₃.", "r²SCAN can choose the wrong magnetic order, or give one to a crystal that really has none."], "caution": "Some of these results are doubtful; see the notes after them.", "structure": {"cell": {"a": 6.645}, "sites": [["Li", "4a", 0, 0, 0], ["Gd", "4c", 0.25, 0.25, 0.25], ["Ni", "4b", 0.5, 0.5, 0.5], ["Pb", "4d", 0.75, 0.75, 0.75]], "relaxed_in": "r²SCAN", "starting_structure": "a calculated one from the Alexandria database"}, "values": {"refractive_index_at_long_wavelengths": 4.77, "electronic_permittivity": 22.7, "refractive_index_at_589_nm": 3.79, "abbe_number": null, "onset_of_direct_absorption_at_1_per_μm_eV": 1.11, "onset_above_band_gap_eV": 0.67, "onset_of_direct_absorption_at_10_per_μm_eV": 1.15, "direct_absorption_at_589_nm_per_μm": 55, "efficiency_of_an_ideal_solar_cell_0.5_μm_thick_by_direct_absorption_percent": 7.3}, "ground_state": {"method": "r²SCAN", "program": "dft", "energy_above_hull_meV_per_atom": 73, "magnetic_order": "antiferromagnetic"}, "notes_on_the_results": {"notes": ["Every transition is moved up by 0.22 eV, which makes the least direct gap 1.11 eV, as in HSE06. The band gap in HSE06 is 0.44 eV, and without phonons nothing is absorbed between the two.", "The transition across r²SCAN's least direct gap is weak: its Kane energy 2|p|²/m is 0.02 eV, as a mean over polarisations. The first transition at that point whose mean Kane energy is 1 eV or more lies 0.64 eV higher. But absorption is strong just above that gap, so the transition across the least direct gap doesn't describe the edge.", "Up to 8 eV, the mean ε₂, smoothed by 0.1 eV, has peaks of 31 at 1.8 eV and 19 at 3.9 eV.", "Light of 589 nm lies above the direct gap, so the index there is the real part of a complex one, which we haven't tested and which can change fast with the wavelength. The mean index doesn't rise from 656 nm to 486, where it is 4.40 and 3.34, so it has no Abbe number.", "Sunlight (AM1.5G) offers 66.8 mA/cm² above the band gap of 0.44 eV, of which a film 500 nm thick on a mirror, with no reflection at its front, absorbs 44.0 by direct transitions. With only the radiative loss of a perfect absorber with that gap, a film's efficiency would be 7.3%. With so indirect a gap a real film also absorbs with a phonon's help, as silicon does, and could be far more efficient.", "The order of its spins splits polarisations that the given structure makes alike, so the spread of the onsets is unsure, and the birefringence may owe something to that order."]}, "run_times": {"this_property": ["HSE06 single point with band energies (8 atoms, 49 k-points, bands at 7 k-points, spin-polarised): 15 s on 16 vCPUs (AMD EPYC).", "PBEsol+U single point (8 atoms, 25 k-points, spin-polarised): 5 s on 4 vCPUs (Intel Xeon).", "HSE06 single point (8 atoms, 49 k-points, spin-polarised): 17 s on 16 vCPUs (Intel Xeon).", "r²SCAN single point with independent-particle optics (8 atoms, 256 k-points, 117 bands, k·p interpolation between the k-points, spin-polarised): 3.9 min on 4 vCPUs (Intel Xeon).", "r²SCAN single point with independent-particle optics (8 atoms, 256 k-points, 1 k-point for the optics, 46 empty bands, spin-polarised): 1.8 min on 4 vCPUs (Intel Xeon).", "Together these used 31 vCPU-minutes."]}}